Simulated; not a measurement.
{"series": "Loss of Cl from ZrClZ3 as a radical, in the gas", "what_changes": "the ligand Z, which stays", "about": "These values are gathered from the members' own records, and the series may have further members that aren't given here. A pair of members is compared in the methods that have both. The methods disagree on it if two put it in opposite orders, each by more than any stated margin, and it's otherwise too close to tell if one is within that margin. Signs are counted likewise. A percentage is null where the mean size is within the margin. Agreement between methods doesn't show that they're right.", "quantities": [{"quantity": "the reaction's enthalpy at 298 K, in kJ/mol", "methods_and_checks": ["Single points, in Gaussian bases, on PBE0-D3(BJ) structures, with shared vibrational and spin–orbit terms. CCSD(T) is in a triple-zeta basis, with MP2's correction to quadruple zeta. A member may never have been made. The check that follows covers only the members that are marked as within it. On 30 measured transition metals' bond enthalpies (nearly all to F, Cl or methyl, and none of them to Zr or Hf), ωB97M-V is off by a mean of 18 kJ/mol (4.8%), and passes the marks that were set beforehand."], "members": [{"member": "ZrF3Cl (Z = F)", "ωB97M-V": 495.5, "PBE0-D3(BJ)": 490.5, "r²SCAN-D4": 497.8, "ωB97M(2)": 492.2, "CCSD(T)": 489.7}, {"member": "ZrCl4 (Z = Cl)", "ωB97M-V": 473.1, "PBE0-D3(BJ)": 473.3, "r²SCAN-D4": 481.3, "ωB97M(2)": 473.0, "CCSD(T)": 469.7}, {"member": "ZrCl(NH2)3 (Z = NH2, amido)", "ωB97M-V": 512.2, "PBE0-D3(BJ)": 502.6, "r²SCAN-D4": 507.0, "ωB97M(2)": 507.8, "CCSD(T)": 503.1}, {"member": "ZrCl(NMe2)3 (Z = NMe2, dimethylamido)", "ωB97M-V": 531.8, "PBE0-D3(BJ)": 520.0, "r²SCAN-D4": 524.5, "ωB97M(2)": 528.4, "CCSD(T)": 521.7}, {"member": "ZrCl(OH)3 (Z = OH, hydroxo)", "ωB97M-V": 499.0, "PBE0-D3(BJ)": 493.1, "r²SCAN-D4": 498.6, "ωB97M(2)": 493.6, "CCSD(T)": 489.9}, {"member": "ZrCl(OMe)3 (Z = OMe, methoxo)", "ωB97M-V": 504.9, "PBE0-D3(BJ)": 497.5, "r²SCAN-D4": 501.3, "ωB97M(2)": 500.5, "CCSD(T)": 496.4}, {"member": "ZrCl(OiPr)3 (Z = OiPr, isopropoxo)", "ωB97M-V": 511.1, "PBE0-D3(BJ)": 504.6, "r²SCAN-D4": 506.2, "ωB97M(2)": 505.7}], "agreement": {"margin": 4.0, "all methods": {"on_each_member's_sign": {"agree": 7, "disagree": 0}, "on_each_pair's_order": {"agree": 17, "disagree": 0, "too_close_to_tell": 4}}, "PBE0-D3(BJ) against ωB97M-V": {"on_each_member's_sign": {"agree": 7, "disagree": 0}, "on_each_pair's_order": {"agree": 19, "disagree": 0, "too_close_to_tell": 2}, "mean_difference": -6.57, "mean_absolute_difference_as_percent_of_the_mean_size": 1.3, "mean_absolute_difference_in_changes_between_members_as_percent_of_their_mean_size": 21.1}, "r²SCAN-D4 against ωB97M-V": {"on_each_member's_sign": {"agree": 7, "disagree": 0}, "on_each_pair's_order": {"agree": 17, "disagree": 0, "too_close_to_tell": 4}, "mean_difference": -1.56, "mean_absolute_difference_as_percent_of_the_mean_size": 0.9, "mean_absolute_difference_in_changes_between_members_as_percent_of_their_mean_size": 29.8}, "ωB97M(2) against ωB97M-V": {"on_each_member's_sign": {"agree": 7, "disagree": 0}, "on_each_pair's_order": {"agree": 19, "disagree": 0, "too_close_to_tell": 2}, "mean_difference": -3.77, "mean_absolute_difference_as_percent_of_the_mean_size": 0.7, "mean_absolute_difference_in_changes_between_members_as_percent_of_their_mean_size": 9.5}, "CCSD(T) against ωB97M-V": {"on_each_member's_sign": {"agree": 6, "disagree": 0}, "on_each_pair's_order": {"agree": 14, "disagree": 0, "too_close_to_tell": 1}, "mean_difference": -7.67, "mean_absolute_difference_as_percent_of_the_mean_size": 1.5, "mean_absolute_difference_in_changes_between_members_as_percent_of_their_mean_size": 12.6}}}, {"quantity": "the length of the bond that breaks, in Å", "methods_and_checks": ["Relaxed in PBE0-D3(BJ), in the DFT code. On 33 measured gas-phase bond lengths, PBE0-D3(BJ) is off by a mean of 0.009 Å (0.5%), and passes the marks that were set beforehand."], "members": [{"member": "ZrF3Cl (Z = F)", "PBE0-D3(BJ)": 2.342}, {"member": "ZrCl4 (Z = Cl)", "PBE0-D3(BJ)": 2.316}, {"member": "ZrCl(NH2)3 (Z = NH2, amido)", "PBE0-D3(BJ)": 2.391}, {"member": "ZrCl(NMe2)3 (Z = NMe2, dimethylamido)", "PBE0-D3(BJ)": 2.417}, {"member": "ZrCl(OH)3 (Z = OH, hydroxo)", "PBE0-D3(BJ)": 2.382}, {"member": "ZrCl(OMe)3 (Z = OMe, methoxo)", "PBE0-D3(BJ)": 2.393}, {"member": "ZrCl(OiPr)3 (Z = OiPr, isopropoxo)", "PBE0-D3(BJ)": 2.398}]}]}